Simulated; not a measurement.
{"formula": "Sc2Te3", "space_group": "Fddd", "property": "point defect", "of": {"defect": "N on Te's site", "site": ["Te", "16e", 0.378, 0.125, 0.125]}, "method": {"name": "HSE06 supercell at one k-point, with the atoms relaxed from where r²SCAN+rVV10 left them after a search in PBEsol, and corrected for its size, with r²SCAN+rVV10's changes of energy in a larger supercell of 120 atoms", "program": "VASP 6.6.1, with our DFT code for the band gap and the permittivities, and pydefect 0.10.1 for the correction", "known_error": "Only two deep acceptors' levels were checked, which were 0.06 and 0.13 eV deeper than measured; those tests had no larger supercell and no relaxation in the hybrid."}, "notes": ["Only the nearest neighbours are listed, so longer bonds may be left out. An element's sites are numbered in the order in which the structure lists them.", "A shallow level's depth isn't the hybrid's own, since the model takes its mass and permittivity from the study in r²SCAN.", "The remaining notes are on the crystal's structure and ground state.", "With spin–orbit coupling a gap in r²SCAN+rVV10 is usually too narrow, so it needn't be nearer the real one than the gap without."], "caution": "Some of these results are doubtful; see the notes after them.", "values": {"host_band_gap_eV": 0.61, "stable_charges": [0, -1], "transition_levels": [{"charges": "0/-1", "above_valence_band_eV": 0.0, "below_conduction_band_eV": 0.61, "kind": "shallow acceptor"}]}, "structure": {"origin_choice": 2, "cell": {"a": 8.255, "b": 11.661, "c": 24.681}, "sites": [["Sc", "16g", 0.125, 0.125, 0.0428], ["Sc", "16g", 0.125, 0.125, 0.3746], ["Te", "16e", 0.378, 0.125, 0.125], ["Te", "32h", 0.1247, 0.3749, 0.5419]], "relaxed_in": "r²SCAN+rVV10", "starting_structure": "a measured one from the Crystallography Open Database"}, "ground_state": {"method": "r²SCAN+rVV10", "program": "our DFT code", "energy_above_hull_meV_per_atom": 0, "magnetic_order": "none"}, "notes_on_the_results": {"notes": ["Charges from +1 to −1 were calculated, in a supercell of 60 atoms whose images lie 11.7 Å apart. There, at one mean-value k-point, away from Γ, VASP relaxed 46 defect structures with PBEsol, and then, with r²SCAN+rVV10, the best at each charge that the defect held. A relaxation stops, often at its first step in the second functional, once it is predicted to gain under 4 meV more in the first or 8 meV in the second, and that gain is counted. One that runs out of steps may have up to 50 meV left. The size correction (after Kumagai and Oba) uses a static permittivity of 22 to 23 by axis, from our DFT code's perturbation theory with r²SCAN. That functional gives this crystal a direct gap of only 0.26 eV, so the permittivity is a rough one, from a coarse k-mesh that avoids the points of high symmetry. Each of two sites of Te had its own search through the charges. The numbers here are for the site Te1, on which the defect costs least in r²SCAN+rVV10, to within 0.05 eV, at a charge of −1.", "VASP then relaxed the perfect cell and three of the defect's structures in HSE06, on the same lattice but without dispersion forces. The perfect cell's atoms moved by up to 0.02 Å, which gained 0.02 eV, and the defect's structures were given the same moves beforehand. The valence-band top is the perfect cell's highest level, moved by r²SCAN's step from its k-point to the true top. The gap of 0.61 eV is HSE06's by our DFT code on r²SCAN's structure, plus the 0.01 eV by which relaxing widened it at the cell's k-point. Spin–orbit coupling is left out, and may narrow that gap by up to a few tenths of an eV.", "With r²SCAN+rVV10, VASP also relaxed the states that are stable or nearly so in a larger supercell, of 120 atoms whose images lie 16.0 Å apart, and corrected them likewise. That changed their energies by +0.05 eV at −1. HSE06 wasn't run in that cell, and its energies at those charges are given the same changes.", "As the Fermi level rises through the gap, the defect's charge goes from 0 to −1. (0/−1) is shallow: no deeper state of its hole was found, and a hydrogen-like model with a calculated band mass of 0.28 free-electron masses binds it by under 0.01 eV. No positive state was found to be stable in the gap.", "Counting from the valence-band top, the study from r²SCAN+rVV10's energies, in HSE06's gap of 0.60 eV on r²SCAN's structure, has (0/−1) shallow, under 0.01 eV from the valence-band top by a hydrogen-like model.", "At a charge of −1, it has 3 Sc at 1.99 Å, where Te had 4 Sc at 2.91 Å (of which 1 Sc is now 3.85 Å away), and lies 1.0 Å off the site.", "The defect's own relaxation in HSE06 gained 0.02 eV at +1, 0.02 eV at 0 and 0.01 eV at −1.", "The levels on the other site are only for information, and are from r²SCAN+rVV10's energies in the first supercell, counted from HSE06's valence-band top. On Te2 it costs 0.14 eV more in mid-gap, and has (0/−1) shallow, under 0.01 eV from the valence-band top by a hydrogen-like model.", "Another form of this crystal is 1 meV per atom lower, so this one may be unstable to a distortion that this supercell can't hold.", "The remaining notes are on the crystal's structure and ground state.", "In r²SCAN+rVV10, a gap as narrow as this crystal's is often half the real one, or less."]}, "run_times": {"this_property": ["Our DFT code, r²SCAN single point (20 atoms, 25 k-points): 12 s on 4 vCPUs (AMD EPYC).", "Our DFT code, r²SCAN single point (20 atoms, 96 k-points): 12 s on 16 vCPUs (AMD EPYC).", "Our DFT code, r²SCAN single point with band energies, 2 runs (20 atoms, 48 k-points): 14 s (bands at 18 k-points) and 26 s (bands at 63 k-points) on 16 vCPUs (AMD EPYC).", "Our DFT code, HSE06 single point with band energies, 2 runs (20 atoms, 32 k-points): 2.6 min (bands at 4 k-points) and 3.7 min (bands at 1 k-point) on 32 vCPUs (AMD EPYC).", "Our DFT code, r²SCAN single point with band energies (20 atoms, 32 k-points, bands at 4 k-points): 3 s on one H100 GPU.", "Our DFT code, r²SCAN DFPT permittivity and Born charges with their ground state (20 atoms, 15 k-points): 76 s on one H100 GPU.", "Our DFT code, r²SCAN DFPT Γ-point phonons with their ground state (20 atoms, 15 k-points): 39 min on 16 vCPUs (AMD EPYC).", "pydefect, finite-size charge corrections, 43 runs: 2 to 3 s each on 4 vCPUs, summing to 98 s.", "Its runs, timed or not, include those on the perfect crystal, and the semilocal search for the defect's structures."]}}